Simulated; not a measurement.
{"formula": "Li4P4O8N4H4·4H2O", "space_group": "P-1", "property": "Seebeck coefficient against doping and temperature", "of": {"carriers": "electrons"}, "method": {"name": "Boltzmann equation at a constant relaxation time, on r²SCAN's bands with spin–orbit coupling", "program": "The DFT code and BoltzTraP2 26.3.1", "known_error": "In our only tests with gaps over 1 eV in r²SCAN, on three oxides and TiCoSb, whose gaps reach 2.2 eV, it fell short of all 14 measured coefficients, typically by a third. Our checks add no k-points between the lines that a note describes, so a value can occasionally be off by several times what they show, above all where many bands cross near an edge, as in a supercell."}, "notes": ["Each mass is that of one parabolic band with as many electrons and the same conductivity or Seebeck coefficient.", "The values without an axis are for grains of all orientations side by side. In so low a symmetry the axes are the conductivity's principal ones, which are found anew at each doping and temperature.", "While one sign of carrier conducts, the coefficient depends on how the relaxation time changes with energy, and not on its length. The second set of values has scattering in proportion to the density of states, which in doped crystals missed measurements by more, nearly always falling short, and sometimes had the wrong sign.", "The highest power factor is sought among the dopings of 10¹⁷ to 10²¹ per cm³ that give the coefficient the carriers' own sign, and leave the Fermi level within 0.5 eV of the gap.", "Doping only moves the Fermi level in the static crystal's bands, which is crude at 10²¹ per cm³. Phonon drag and polarons are left out, and whether the crystal can be so doped or so heated isn't calculated.", "The remaining notes are on the crystal's structure and ground state.", "The gap in r²SCAN is typically 20 to 30% too narrow, by our tests."], "caution": "Some of these results are doubtful; see the notes after them.", "structure": {"cell": {"a": 4.86, "b": 8.482, "c": 8.788, "alpha": 101.76, "beta": 102.57, "gamma": 94.29}, "sites": [["Li", "2i", 0.1332, 0.1385, 0.501], ["Li", "2i", 0.1904, 0.4307, 0.0739], ["P", "2i", 0.3957, 0.7732, 0.0052], ["P", "2i", 0.4771, 0.9254, 0.7275], ["O", "2i", 0.1357, 0.334, 0.6641], ["O", "2i", 0.2108, 0.6174, 0.9874], ["O", "2i", 0.2469, 0.9707, 0.6056], ["O", "2i", 0.2886, 0.2317, 0.9572], ["O", "2i", 0.3334, 0.4894, 0.3058], ["O", "2i", 0.3161, 0.1795, 0.3363], ["N", "2i", 0.2979, 0.8329, 0.8335], ["N", "2i", 0.3188, 0.9112, 0.1499], ["H", "2i", 0.0268, 0.6047, 0.3354], ["H", "2i", 0.0832, 0.8253, 0.7908], ["H", "2i", 0.1076, 0.9045, 0.1467], ["H", "2i", 0.1773, 0.3035, 0.7676], ["H", "2i", 0.351, 0.384, 0.3354], ["H", "2i", 0.4744, 0.4531, 0.6682]], "relaxed_in": "r²SCAN", "starting_structure": "a calculated one from the Materials Project"}, "values": {"net_doping_per_cm3": [1e+18, 1e+19, 1e+20, 1e+21], "seebeck_coefficient_microvolt_per_K": {"300 K": [-426, -233, -79, null], "600 K": [-516, -319, -140, null], "900 K": [-568, -371, -184, null]}, "seebeck_coefficient_with_scattering_by_density_of_states_microvolt_per_K": {"300 K": [-381, -192, -52, null], "600 K": [-468, -273, -101, null], "900 K": [-518, -322, -138, null]}, "seebeck_coefficient_by_axis_microvolt_per_K": {"best conducting": {"300 K": [-426, -234, -80, null], "600 K": [-517, -321, -142, null], "900 K": [-572, -374, -188, null]}, "second": {"300 K": [-425, -233, -79, null], "600 K": [-515, -319, -140, null], "900 K": [-567, -369, -182, null]}, "third": {"300 K": [-426, -233, -79, null], "600 K": [-515, -319, -139, null], "900 K": [-566, -369, -181, null]}}, "conductivity_over_relaxation_time_1e18_per_ohm_m_s": {"300 K": [0.047, 0.47, 4.5, null], "600 K": [0.046, 0.45, 4.4, null], "900 K": [0.044, 0.44, 4.3, null]}, "conductivity_over_relaxation_time_by_axis_1e18_per_ohm_m_s": {"best conducting": {"300 K": [0.05, 0.5, 4.8, null], "600 K": [0.049, 0.48, 4.7, null], "900 K": [0.047, 0.47, 4.6, null]}, "second": {"300 K": [0.046, 0.46, 4.5, null], "600 K": [0.045, 0.45, 4.3, null], "900 K": [0.043, 0.43, 4.2, null]}, "third": {"300 K": [0.045, 0.45, 4.3, null], "600 K": [0.043, 0.43, 4.2, null], "900 K": [0.042, 0.42, 4.0, null]}}, "fermi_level_above_the_conduction_band_bottom_eV": {"300 K": [-0.06, 0.0, 0.13, null], "600 K": [-0.18, -0.06, 0.11, null], "900 K": [-0.32, -0.14, 0.08, null]}, "conductivity_mass_in_electron_masses": {"300 K": [0.6, 0.6, 0.62, null], "600 K": [0.62, 0.62, 0.64, null], "900 K": [0.64, 0.64, 0.66, null]}, "seebeck_mass_in_electron_masses": {"300 K": [0.59, 0.59, 0.59, null], "600 K": [0.59, 0.59, 0.6, null], "900 K": [0.6, 0.6, 0.6, null]}, "highest_power_factor_over_relaxation_time_1e10_W_per_m_K2_s": {"300 K": 3.2, "600 K": 8.7, "900 K": 15}, "doping_at_that_power_factor_per_cm3": {"300 K": 4e+19, "600 K": 1e+20, "900 K": 2e+20}, "seebeck_coefficient_at_that_power_factor_microvolt_per_K": {"300 K": -134, "600 K": -135, "900 K": -145}, "gap_of_these_bands_eV": 5.25}, "ground_state": {"method": "r²SCAN", "program": "dft", "energy_above_hull_meV_per_atom": 64, "magnetic_order": "none"}, "notes_on_the_results": {"notes": ["The bands have a gap of 5.25 eV, against a gap of 5.25 eV without spin–orbit coupling.", "Within 0.3 eV of their bottom, the conduction bands have minima at Γ (one valley).", "The sums count the calculated bands' states within 1.2 eV of the band edges, with BoltzTraP2's limit on the Fermi function's argument (fd._FD_XMAX) set to 60. For the second set, our script finds the mean squared velocity at each energy in bins of 0.005 meV, on up to eight randomly shifted k-meshes.", "BoltzTraP2 interpolated the bands from 548 k-points that symmetry leaves distinct, and misses further points near the edges by about 1 meV. The crystal's lattice planes lie up to 8.4 Å apart, so each k-point near a band edge was put on a line of 16 across the zone, at right angles to those planes. As a check, the sums were repeated with lines of half as many, and with a Fourier series that is smoother from one line to the next, each time with other random shifts. That changes the given tables of Seebeck coefficients and conductivities by 1% or less, with a coefficient's size taken as at least 86 μV/K and at most 500.", "A null Seebeck coefficient at one doping is where the Fermi level would lie over 0.5 eV beyond the gap, which wasn't calculated."]}, "run_times": {"this_property": ["r²SCAN+SOC single point with band energies, 3 runs (36 atoms, 36 k-points): from 20 s (bands at 7 k-points) to 74 s (bands at 103 k-points) on 16 vCPUs (Intel Xeon), summing to 2.3 min.", "r²SCAN+SOC single point with band energies, 2 runs (36 atoms, 36 k-points, bands at 204 k-points): 3.5 to 4.3 min each on 16 vCPUs (Intel Xeon).", "BoltzTraP2, band interpolation and Boltzmann transport, 3 runs (36 atoms, 6 bands): from 9 s to 10 s (both of those: 548 irreducible k-points) on 4 vCPUs (AMD EPYC), summing to 28 s.", "BoltzTraP2, band interpolation and search for valleys (36 atoms, 6 bands, 146 irreducible k-points): 2 s on 4 vCPUs (Intel Xeon).", "Together these used 2.7 vCPU-hours."]}}